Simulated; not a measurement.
{"formula": "FeAl12", "space_group": "Im-3", "property": "altermagnetism and spin splitting", "method": {"name": "r²SCAN", "program": "dft", "known_error": "Its classing of a given order agreed with a second analysis for all 137 antiferromagnets in our tests, so it is as sure as the calculated order and structure."}, "notes": ["In the calculated order, spins are opposed in all of the Fe–Fe pairs at 6.43 Å and in none at 7.43 Å. The real crystal's pattern can be another.", "The remaining notes are on the crystal's structure and ground state.", "r²SCAN puts the magnetic metals Cr, Fe and Co too low in energy beside many of their compounds, so one that has been made can seem unstable, most of all where that element is among its competing phases.", "r²SCAN can give a metal moments that are too large, or that the real one lacks, and can choose the wrong order."], "values": {"is_altermagnet": false, "largest_spin_moment_within_a_sphere_μB": 1.53}, "structure": {"cell": {"a": 7.426}, "sites": [["Fe", "2a", 0, 0, 0], ["Al", "24g", 0, 0.1874, 0.3051]], "relaxed_in": "r²SCAN", "starting_structure": "a calculated one, made by putting other elements into a structure from the Materials Project or the Crystallography Open Database and relaxing it with the learned potential PET-OMat"}, "ground_state": {"method": "r²SCAN", "program": "dft", "energy_above_hull_meV_per_atom": 24, "magnetic_order": "antiferromagnetic"}, "notes_on_the_results": {"notes": ["It isn't an altermagnet, since a translation takes one spin's atoms to the other's, which makes the two spins' bands the same at every k-point. None of the orders that were searched is one."]}}